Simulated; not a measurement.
{"what": "Decomposition of Mo(acac)3 in the gas", "formula": "MoC15H21O6", "abbreviations": {"acac": "acetylacetonate, C5H7O2"}, "about": "The first step by which one uncharged molecule falls into two, in the gas, which competes with atomic layer deposition. Routes of several steps, chains of radicals, reactions between molecules and those on surfaces weren't searched, and any of them can be far faster. The molecule is a precursor, a co-reactant or a possible by-product of a cycle that deposits a conductor, and may never have been made. Formulas show which atoms are joined, and no multiple bonds.", "method": {"program": "The DFT code, in Gaussian basis sets, with all electrons and scalar relativity (X2C), but for the values that are marked as in plane waves.", "search": "The learned potential OrbMol-v2 searched each species' shapes, conformers and spins. It also ranked the breaking of every bond outside a ring, and the usual eliminations, in which an atom or group moves through a ring of up to six to another that then leaves. It sought the saddles of up to six with low products. DFT followed the loss of each ligand from a metal, and what the potential found likeliest of the rest. Retro-ene steps, those that break two bonds of a ring, and most within one alkyl group weren't searched.", "structures": "The lowest few forms of each low spin, and the saddles, were relaxed in PBE0-D3(BJ), which also gave the harmonic vibrations. That used x2c-TZVPPall on C and H, and the energies' basis on other atoms.", "energies": "Single points on those structures, each with a search for lower electronic states, in x2c-TZVPPall (quadruple zeta from K on) with added diffuse functions, and with no counterpoise correction. Open shells are unrestricted, and so is a singlet where that lowers it. Each species has the spin that is lowest in ωB97M-V, which is the main method, and a saddle has the molecule's. ωB97M(2) is a double hybrid, which can fail badly for a partly filled d shell.", "plane_waves": "Four functionals that are used on metals' surfaces are shown for comparison, and enter no rate. They are PAW single points on the same structures and spins, with 10 Å or more between periodic images, and cutoffs centred on 510 or 570 eV. RPBE has no dispersion, and optB88-vdW is close kin to rev-vdW-DF2, so their agreement shows little.", "thermal_terms": "An ideal gas of rigid rotors with unscaled harmonic vibrations, in one conformer. The entropy of modes under about 100 cm⁻¹ is damped by Grimme's formula. All the methods share these terms, and the spin–orbit shift.", "charges_and_bond_orders": "Intrinsic charges come from the DFT code's own form of intrinsic atomic orbitals, and bond orders are Wiberg–Mayer indices in similar orbitals.", "rates": "A channel with a saddle has transition-state theory's rate, with no tunnelling. One without is a rough ceiling, as no path was calculated: the equilibrium constant, times the rate at which its products would rejoin at every collision of hard spheres 5 Å across. That ceiling and kT/h cap every channel. A barrier to rejoining, a change of spin or the need to line up can make the real rate lower by powers of ten. Each is then slowed to 100 Pa of N2 by Lindemann and Hinshelwood's formula, with strong collisions and harmonic states. They're forward rates alone, and an error of 10 kJ/mol changes one 8-fold at 300 °C. The shared entropies' error can be tenfold too, and isn't in the spread."}, "check_against_measurements": "A check on 9 measured activation energies (of β-hydride elimination from alkyls of B, Al and Ga, and of the decay of SiH4, Si2H6 and GeH4) missed its marks, as only 5 gave a saddle in PBE0. With ωB97M-V added for such saddles, 9 of the same cases give one, and ωB97M-V is off by a mean of 10 kJ/mol (6.3%), and most on Si2H6, whose saddle lies under its products. Its changes between like molecules are 83% off, and too few are clear for a verdict. On 30 measured transition metals' bond enthalpies (nearly all to F, Cl or methyl, and none of them to Zr or Hf), ωB97M-V is off by a mean of 18 kJ/mol (4.8%), and passes the marks that were set beforehand. On 36 measured main-group bond enthalpies (nearly all to H, halogens or alkyls, and none of them to Ga or In), ωB97M-V is off by a mean of 10 kJ/mol (3.1%), and passes the marks that were set beforehand. Those had too few cases like this molecule's fastest channel to check it. Against 5 measured rates of silanes' and aluminium alkyls' eliminations at high pressure, the rates were off by a mean factor of 18.1 in ωB97M-V, 19.8 in PBE0-D3(BJ) and 86.0 in r²SCAN-D4. As free-energy barriers, in ωB97M-V, 8 differences between them of over 0.2 eV (0.68 on average) were 29% off, and 100% had the right sign. So ωB97M-V missed our pass mark (tenfold, with differences under 50% off and 85% right in sign). No transition metal's rate was checked, nor the slowing at low pressure.", "searched": {"starts_of_the_molecule": 42, "channels_ranked_by_the_learned_potential": 8, "saddles_sought": 1, "saddles_that_it_found": 1}, "channels": [{"reaction": "Mo(acac)3 → Mo(acac)2(CH3) + CH3C(O)CHCO", "how": "C moves from C to Mo, in a form in which a ligand has partly or wholly let go of the metal", "products_less_the_molecule": {"enthalpy_at_298_K_kJ_per_mol": {"ωB97M-V": 312.7, "PBE0-D3(BJ)": 307.9, "r²SCAN-D4": 311.3, "ωB97M(2)": 318.0}, "agreement": "They agree on its sign, and span 10 kJ/mol, or 3% of ωB97M-V's.", "the_same_in_plane_waves": {"rev-vdW-DF2": 299.9, "r²SCAN+rVV10": 315.1, "optB88-vdW": 302.9, "RPBE": 233.0}, "PBE0-D3(BJ)_entropy_at_298_K_and_1_bar_J_per_mol_K": 232}, "saddle": {"notes": "It's the lowest of 32 tries with the learned potential, refined in PBE0-D3(BJ). It was followed downhill to both sides in PBE0-D3(BJ). At the saddle these bonds of the molecule are already open: Mo–O (3.22 Å). So it may join an isomer of the molecule to a complex of the products. The opening's own barrier wasn't calculated, which makes the rate a ceiling for this route, and another molecule's saddle may be of another kind. In ωB97M-V's enthalpy it lies below the separate products.", "over_the_molecule": {"enthalpy_at_298_K_kJ_per_mol": {"ωB97M-V": 268.3, "PBE0-D3(BJ)": 260.8, "r²SCAN-D4": 237.9, "ωB97M(2)": 265.5}, "agreement": "They agree on its sign, and span 30 kJ/mol, or 11% of ωB97M-V's.", "the_same_in_plane_waves": {"rev-vdW-DF2": 222.0, "r²SCAN+rVV10": 236.1, "optB88-vdW": 220.4, "RPBE": 237.0}, "spin–orbit_shift_within_those_kJ_per_mol (self-consistent two-component PBE0's)": -0.2, "PBE0-D3(BJ)_entropy_at_298_K_and_1_bar_J_per_mol_K": 11}, "in_PBE0-D3(BJ)": {"imaginary_wavenumber_cm⁻¹": 128, "breaking": [{"bond": "C–C", "length_Å": 2.33, "PBE0_order": 0.21}, {"bond": "Mo–O", "length_Å": 2.062, "PBE0_order": 0.47}], "forming": [{"bond": "Mo–C", "length_Å": 2.241, "PBE0_order": 0.63}], "atoms_Å": "Mo 0.000 0.000 0.000; C -3.817 2.035 -0.806; H -3.701 2.110 -1.889; H -4.333 2.918 -0.434; H -4.422 1.148 -0.608; C -2.468 1.856 -0.180; O -1.821 0.846 -0.585; C -2.013 2.777 0.761; H -2.653 3.607 1.020; C -0.749 2.702 1.345; C -0.301 3.763 2.302; H 0.612 4.224 1.922; H -1.058 4.529 2.456; H -0.053 3.298 3.258; O 0.088 1.783 1.119; C -1.492 -2.815 2.887; H -2.565 -2.783 2.691; H -1.309 -2.226 3.787; H -1.187 -3.846 3.058; C -0.768 -2.196 1.738; O -1.064 -0.984 1.466; C 0.174 -2.902 1.020; H 0.481 -3.902 1.298; C 0.837 -2.322 -0.074; C -0.649 -1.408 -1.618; H 0.136 -1.548 -2.359; H -1.110 -2.370 -1.391; H -1.428 -0.756 -2.017; O 1.743 -2.598 -0.774; C 4.107 -0.206 1.423; H 3.891 0.176 2.422; H 4.166 -1.294 1.498; H 5.062 0.184 1.078; C 2.980 0.149 0.507; O 1.832 -0.214 0.914; C 3.240 0.819 -0.685; H 4.269 1.063 -0.905; C 2.270 1.208 -1.615; C 2.687 1.930 -2.858; H 3.756 2.125 -2.888; H 2.403 1.332 -3.726; H 2.139 2.872 -2.925; O 1.028 0.997 -1.503"}}, "ceiling_on_the_forward_rate_at_300_°C": {"log10_per_s_in_100_Pa_of_N2": {"ωB97M-V": -10.6, "PBE0-D3(BJ)": -9.9, "r²SCAN-D4": -7.9, "ωB97M(2)": -10.4}, "in_ωB97M-V": {"at_high_pressure": {"log10_per_s": -10.6, "Arrhenius_energy_kJ_per_mol": 276, "log10_of_the_prefactor_per_s": 14.5}, "log10_of_the_share_of_10_Pa_of_this_reactant_that_this_step_alone_would_split_at_equilibrium": -6.1}}}, {"reaction": "Mo(acac)3 → Mo(acac)2 + acac", "how": "a ligand leaves the metal", "products_less_the_molecule": {"enthalpy_at_298_K_kJ_per_mol": {"ωB97M-V": 398.4, "PBE0-D3(BJ)": 383.9, "r²SCAN-D4": 404.0, "ωB97M(2)": 407.4}, "agreement": "They agree on its sign, and span 24 kJ/mol, or 6% of ωB97M-V's.", "the_same_in_plane_waves": {"rev-vdW-DF2": 415.0, "r²SCAN+rVV10": 408.8, "optB88-vdW": 418.2, "RPBE": 333.2}, "spin–orbit_shift_within_those_kJ_per_mol (self-consistent two-component PBE0's)": -0.2, "PBE0-D3(BJ)_entropy_at_298_K_and_1_bar_J_per_mol_K": 223}, "ceiling_on_the_forward_rate_at_300_°C": {"log10_per_s_in_100_Pa_of_N2": {"ωB97M-V": -14.8, "PBE0-D3(BJ)": -13.5, "r²SCAN-D4": -15.3, "ωB97M(2)": -15.7}, "in_ωB97M-V": {"at_high_pressure": {"log10_per_s": -14.8, "Arrhenius_energy_kJ_per_mol": 398, "log10_of_the_prefactor_per_s": 21.5}, "log10_of_the_share_of_10_Pa_of_this_reactant_that_this_step_alone_would_split_at_equilibrium": -10.2}}}, {"reaction": "Mo(acac)3 → Mo(CH3C(O)CHC(CH2)O)(acac)2 + H", "how": "a covalent bond breaks", "products_less_the_molecule": {"enthalpy_at_298_K_kJ_per_mol": {"ωB97M-V": 361.8, "PBE0-D3(BJ)": 344.6, "r²SCAN-D4": 328.4, "ωB97M(2)": 347.5}, "agreement": "They agree on its sign, and span 33 kJ/mol, or 9% of ωB97M-V's.", "the_same_in_plane_waves": {"rev-vdW-DF2": 304.6, "r²SCAN+rVV10": 327.6, "optB88-vdW": 304.9, "RPBE": 305.7}, "spin–orbit_shift_within_those_kJ_per_mol (self-consistent two-component PBE0's)": -0.1, "PBE0-D3(BJ)_entropy_at_298_K_and_1_bar_J_per_mol_K": 112}, "ceiling_on_the_forward_rate_at_300_°C": {"log10_per_s_in_100_Pa_of_N2": {"ωB97M-V": -16.3, "PBE0-D3(BJ)": -14.7, "r²SCAN-D4": -13.2, "ωB97M(2)": -15.0}, "in_ωB97M-V": {"at_high_pressure": {"log10_per_s": -16.3, "Arrhenius_energy_kJ_per_mol": 366, "log10_of_the_prefactor_per_s": 17.1}, "log10_of_the_share_of_10_Pa_of_this_reactant_that_this_step_alone_would_split_at_equilibrium": -11.4}}}], "these_channels_together": {"conditions": "10 Pa of the vapour in 100 Pa of N2. In ωB97M-V at 300 °C the fastest is Mo(acac)3 → Mo(acac)2(CH3) + CH3C(O)CHCO, which has only a ceiling. It's for single molecules, with no oligomer counted.", "fastest_of_them_at_300_°C": "the same in every method", "log10_of_the_ceiling_on_the_forward_rate_per_s": {"100 °C": {"ωB97M-V": -24.0, "PBE0-D3(BJ)": -23.0, "r²SCAN-D4": -21.7, "ωB97M(2)": -23.6}, "200 °C": {"ωB97M-V": -15.9, "PBE0-D3(BJ)": -15.1, "r²SCAN-D4": -12.6, "ωB97M(2)": -15.6}, "300 °C": {"ωB97M-V": -10.6, "PBE0-D3(BJ)": -9.9, "r²SCAN-D4": -7.9, "ωB97M(2)": -10.4}, "400 °C": {"ωB97M-V": -6.9, "PBE0-D3(BJ)": -6.3, "r²SCAN-D4": -4.5, "ωB97M(2)": -6.7}}, "spread_across_methods_in_powers_of_ten": {"100 °C": 2.3, "200 °C": 3.4, "300 °C": 2.8, "400 °C": 2.4}, "°C_at_which_the_ceiling_on_the_forward_rate_reaches_0.01_per_s": {"ωB97M-V": 590, "PBE0-D3(BJ)": 560, "r²SCAN-D4": 500, "ωB97M(2)": 585}, "°C_at_which_Mo(acac)3 → Mo(acac)2(CH3) + CH3C(O)CHCO_alone_would_split_1%_of_10_Pa_of_its_reactant_at_equilibrium": {"ωB97M-V": 535, "PBE0-D3(BJ)": 520, "r²SCAN-D4": 530, "ωB97M(2)": 550}}, "species": [{"species": "Mo(acac)3", "spin_in_ωB97M-V": "quartet", "spins_relaxed_in_DFT": ["doublet", "quartet"], "other_low_spins'_electronic_energies_over_it_kJ_per_mol": {"broken-symmetry doublet": {"ωB97M-V": 63.4, "PBE0-D3(BJ)": 58.0, "r²SCAN-D4": 50.7, "ωB97M(2)": 60.4}}, "in_PBE0-D3(BJ)": {"ligands": [{"ligand": "acac", "count": 3, "distances_Å": {"Mo–O": [2.068, 2.068]}, "summed_bond_order": 0.9, "intrinsic_charge_e": -0.48}], "centre's_charge_e": {"intrinsic": 1.44, "Bader": 2.11}, "dipole_moment_D": 0.03, "highest_filled_level_eV": -4.91, "orbital_gap_eV": 3.22, "zero_point_energy_kJ_per_mol": 890.7, "entropy_at_298_K_J_per_mol_K": 716, "atoms_Å": "Mo 0.000 0.000 0.000; C -3.884 1.706 -0.996; H -3.725 1.773 -2.074; H -4.437 2.579 -0.657; H -4.475 0.807 -0.815; C -2.556 1.568 -0.316; O -1.878 0.555 -0.664; C -2.164 2.527 0.623; H -2.854 3.334 0.821; C -0.956 2.534 1.326; C -0.685 3.631 2.309; H 0.237 4.143 2.028; H -1.498 4.352 2.365; H -0.520 3.192 3.295; O -0.031 1.674 1.214; C -1.791 -2.938 2.674; H -2.694 -2.373 2.915; H -1.095 -2.797 3.503; H -2.037 -3.994 2.583; C -1.182 -2.380 1.424; O -0.879 -1.150 1.476; C -0.992 -3.218 0.322; H -1.303 -4.247 0.426; C -0.436 -2.842 -0.905; C -0.310 -3.860 -1.997; H 0.737 -3.931 -2.299; H -0.669 -4.841 -1.696; H -0.872 -3.518 -2.868; O -0.014 -1.684 -1.200; C 4.211 -0.698 0.878; H 4.190 -0.360 1.917; H 4.161 -1.788 0.895; H 5.144 -0.384 0.415; C 3.007 -0.162 0.167; O 1.892 -0.515 0.657; C 3.181 0.663 -0.948; H 4.196 0.871 -1.254; C 2.156 1.244 -1.702; C 2.506 2.102 -2.878; H 3.580 2.193 -3.024; H 2.052 1.678 -3.776; H 2.073 3.095 -2.738; O 0.914 1.113 -1.484"}}, {"species": "Mo(acac)2", "spin_in_ωB97M-V": "quintet", "spins_relaxed_in_DFT": ["singlet", "triplet", "quintet"], "other_low_spins'_electronic_energies_over_it_kJ_per_mol": {"broken-symmetry triplet": {"ωB97M-V": 75.3, "PBE0-D3(BJ)": 61.5, "r²SCAN-D4": 46.4, "ωB97M(2)": 69.3}, "broken-symmetry singlet": {"ωB97M-V": 94.3, "PBE0-D3(BJ)": 85.8, "r²SCAN-D4": 61.7, "ωB97M(2)": 89.2}}, "in_PBE0-D3(BJ)": {"ligands": [{"ligand": "acac", "count": 2, "distances_Å": {"Mo–O": [2.079, 2.079]}, "summed_bond_order": 0.86, "intrinsic_charge_e": -0.53}], "centre's_charge_e": {"intrinsic": 1.04, "Bader": 1.5}, "atoms_Å": "Mo 0.000 0.000 0.000; C -0.022 -4.082 -1.573; H -1.103 -4.234 -1.534; H 0.227 -3.820 -2.603; H 0.483 -5.006 -1.301; C 0.344 -2.940 -0.675; O -0.210 -1.833 -0.957; C 1.238 -3.154 0.378; H 1.630 -4.154 0.499; C 1.668 -2.185 1.290; C 2.632 -2.569 2.370; H 2.901 -3.622 2.334; H 2.190 -2.339 3.342; H 3.534 -1.960 2.278; O 1.310 -0.967 1.293; C 0.042 4.089 1.557; H 1.122 4.240 1.504; H -0.195 3.833 2.591; H -0.466 5.012 1.286; C -0.336 2.943 0.669; O 0.216 1.836 0.951; C -1.238 3.156 -0.379; H -1.630 4.155 -0.499; C -1.674 2.184 -1.284; C -2.649 2.563 -2.356; H -2.923 3.615 -2.318; H -3.547 1.950 -2.256; H -2.215 2.336 -3.332; O -1.314 0.967 -1.288"}}, {"species": "acac", "spin_in_ωB97M-V": "doublet", "in_PBE0-D3(BJ)": {"bond_lengths_Å": {"C–H": [1.08, 1.09], "C–C": [1.46, 1.5], "C–O": [1.22]}, "atoms_Å": "C 0.000 0.000 0.000; H -0.935 0.480 0.280; H 0.037 -1.022 0.381; H 0.848 0.515 0.453; C 0.118 0.008 -1.492; O -0.749 0.499 -2.202; C 1.276 -0.571 -2.166; H 1.235 -0.497 -3.248; C 2.431 -1.211 -1.556; C 3.485 -1.723 -2.500; H 3.055 -2.457 -3.186; H 4.295 -2.178 -1.937; H 3.875 -0.906 -3.112; O 2.542 -1.328 -0.346"}}, {"species": "Mo(CH3C(O)CHC(CH2)O)(acac)2", "spin_in_ωB97M-V": "triplet", "spins_relaxed_in_DFT": ["singlet", "triplet"], "other_low_spins'_electronic_energies_over_it_kJ_per_mol": {"broken-symmetry singlet": {"ωB97M-V": 33.1, "PBE0-D3(BJ)": 30.2, "r²SCAN-D4": 26.6, "ωB97M(2)": 31.0}}, "in_PBE0-D3(BJ)": {"ligands": [{"ligand": "CH3C(O)CHC(CH2)O", "count": 1, "distances_Å": {"Mo–O": [1.877, 1.985]}, "summed_bond_order": 1.57, "intrinsic_charge_e": -0.83}, {"ligand": "acac", "count": 1, "distances_Å": {"Mo–O": [2.034, 2.066]}, "summed_bond_order": 0.94, "intrinsic_charge_e": -0.4}, {"ligand": "acac", "count": 1, "distances_Å": {"Mo–O": [2.008, 2.085]}, "summed_bond_order": 0.96, "intrinsic_charge_e": -0.39}], "centre's_charge_e": {"intrinsic": 1.61, "Bader": 2.39}, "atoms_Å": "Mo 0.000 0.000 0.000; C -3.698 -0.990 1.566; H -4.459 -0.699 2.276; H -3.818 -1.909 1.011; C -2.611 -0.221 1.378; O -1.689 -0.658 0.487; C -2.380 1.030 2.062; H -3.152 1.338 2.754; C -1.311 1.847 1.905; C -1.193 3.132 2.660; H -1.112 3.966 1.959; H -2.046 3.298 3.316; H -0.277 3.125 3.257; O -0.291 1.625 1.101; C 3.441 2.143 -1.658; H 4.074 1.269 -1.821; H 3.601 2.864 -2.456; H 3.740 2.583 -0.704; C 2.014 1.707 -1.563; O 1.764 0.830 -0.683; C 1.051 2.253 -2.411; H 1.358 3.001 -3.126; C -0.285 1.859 -2.396; C -1.265 2.456 -3.353; H -0.801 3.178 -4.021; H -2.063 2.941 -2.787; H -1.727 1.659 -3.939; O -0.763 0.988 -1.605; C 1.166 -3.798 -1.850; H 0.158 -4.143 -2.088; H 1.585 -3.375 -2.765; H 1.772 -4.642 -1.528; C 1.078 -2.726 -0.810; O 0.415 -1.702 -1.131; C 1.713 -2.906 0.430; H 2.255 -3.828 0.586; C 1.697 -1.989 1.468; C 2.407 -2.284 2.747; H 1.688 -2.248 3.569; H 2.899 -3.253 2.735; H 3.144 -1.500 2.934; O 1.103 -0.852 1.446"}}, {"species": "H", "spin_in_ωB97M-V": "doublet"}, {"species": "Mo(acac)2(CH3)", "spin_in_ωB97M-V": "quartet", "spins_relaxed_in_DFT": ["doublet", "quartet"], "other_low_spins'_electronic_energies_over_it_kJ_per_mol": {"broken-symmetry doublet": {"ωB97M-V": 60.3, "PBE0-D3(BJ)": 47.8, "r²SCAN-D4": 36.0, "ωB97M(2)": 48.8}}, "in_PBE0-D3(BJ)": {"ligands": [{"ligand": "CH3", "count": 1, "distances_Å": {"Mo–C": [2.113]}, "summed_bond_order": 0.95, "intrinsic_charge_e": -0.26}, {"ligand": "acac", "count": 2, "distances_Å": {"Mo–O": [2.07, 2.07]}, "summed_bond_order": 0.9, "intrinsic_charge_e": -0.49}], "centre's_charge_e": {"intrinsic": 1.24, "Bader": 1.79}, "atoms_Å": "Mo 0.000 0.000 0.000; C 0.783 -1.245 1.518; H 0.383 -2.256 1.408; H 0.506 -0.858 2.503; H 1.873 -1.281 1.444; C 0.420 3.491 2.582; H 0.640 4.233 1.811; H 1.375 3.185 3.012; H -0.198 3.944 3.354; C -0.233 2.302 1.947; O 0.444 1.737 1.034; C -1.505 1.907 2.371; H -1.963 2.481 3.163; C -2.255 0.864 1.820; C -3.639 0.603 2.327; H -4.346 0.689 1.500; H -3.697 -0.425 2.692; H -3.928 1.287 3.122; O -1.867 0.093 0.889; C 3.539 -0.442 -2.517; H 3.551 0.564 -2.943; H 3.850 -1.159 -3.274; H 4.255 -0.447 -1.693; C 2.172 -0.731 -1.979; O 1.757 0.078 -1.093; C 1.455 -1.824 -2.474; H 1.935 -2.431 -3.228; C 0.151 -2.169 -2.108; C -0.519 -3.330 -2.774; H -1.442 -2.988 -3.248; H -0.804 -4.061 -2.014; H 0.115 -3.808 -3.517; O -0.552 -1.564 -1.240"}}, {"species": "CH3C(O)CHCO", "spin_in_ωB97M-V": "singlet", "in_PBE0-D3(BJ)": {"bond_lengths_Å": {"C–H": [1.08, 1.09], "C–C": [1.32, 1.47, 1.51], "C–O": [1.15, 1.21]}, "atoms_Å": "C 0.000 0.000 0.000; H -0.542 -0.841 -0.424; H 0.526 0.530 -0.798; H 0.750 -0.366 0.705; C -0.971 0.925 0.684; O -2.165 0.742 0.661; C -0.413 2.088 1.390; H -1.083 2.780 1.883; C 0.881 2.327 1.450; O 2.015 2.519 1.491"}}], "relaxed_again_in_plane_waves": {"method": "From the same search, relaxed in rev-vdW-DF2 with the spin held, and with vibrations by finite differences. Its entropy is harmonic, at 1 bar, with softer modes raised to 50 cm⁻¹.", "species": [{"species": "Mo(acac)3", "in_rev-vdW-DF2": {"spin": "quartet", "entropy_at_298_K_J_per_mol_K": 752, "wavenumbers_cm⁻¹_(imaginary_as_negative)": "22 23 40 43 43 44 80 81 82 90 90 92 165 165 166 166 167 173 178 201 201 220 238 239 240 242 242 297 298 305 403 407 408 436 442 443 528 529 530 564 564 571 639 640 640 649 654 654 768 768 768 921 921 925 929 932 932 999 1000 1000 1006 1007 1007 1009 1009 1012 1013 1013 1014 1179 1180 1180 1261 1261 1262 1346 1346 1347 1348 1349 1349 1376 1383 1383 1419 1419 1420 1420 1420 1420 1420 1421 1421 1438 1441 1441 1493 1493 1496 1507 1513 1513 2949 2949 2949 2949 2949 2949 3003 3003 3003 3003 3003 3004 3048 3048 3048 3048 3049 3049 3106 3107 3107"}, "other_low_spins'_electronic_energies_over_it_kJ_per_mol": {"doublet": {"rev-vdW-DF2": 17.9, "r²SCAN+rVV10": 52.6, "optB88-vdW": 21.1, "RPBE": 36.1}}}]}, "run_times": ["search over shapes, conformers and spins, with the learned potential OrbMol-v2, 4 runs (29 to 43 atoms): 268 to 666 s each on 16 vCPUs (AMD EPYC, Intel Xeon).", "rev-vdW-DF2 relaxations and vibrations in plane waves, in the DFT code (43 atoms): 4,972 s on 32 vCPUs (AMD EPYC).", "single points in four functionals in plane waves, in the DFT code, 5 runs (42 to 43 atoms): 114 to 328 s each on 32 vCPUs (AMD EPYC).", "PBE0-D3(BJ) relaxations and vibrations, in the DFT code, 2 runs (42 to 43 atoms): 1,791 to 6,164 s each on 32 vCPUs (AMD EPYC).", "single points in four functionals, with PBE0's charges and bond orders, in the DFT code, 5 runs (42 to 43 atoms): 248 to 698 s each on 32 vCPUs (AMD EPYC).", "survey of the ways to fall apart, with the learned potential OrbMol-v2 (43 atoms): 158 s on 16 vCPUs (AMD EPYC).", "PBE0 single points without and with spin–orbit coupling, in the DFT code, 5 runs (29 to 43 atoms): 158 to 552 s each on 16 vCPUs (AMD EPYC).", "PBE0-D3(BJ) relaxations and vibrations, in the DFT code, 2 runs (29 to 33 atoms): 2,174 to 2,517 s each on 16 vCPUs (AMD EPYC).", "single points in four functionals, with PBE0's charges and bond orders, in the DFT code, 5 runs (29 to 33 atoms): 187 to 831 s each on 16 vCPUs (AMD EPYC).", "single points in four functionals in plane waves, in the DFT code, 2 runs (29 to 33 atoms): 202 to 283 s each on 16 vCPUs (AMD EPYC).", "search over shapes, conformers and spins, with the learned potential OrbMol-v2, 2 runs (10 to 14 atoms): 22 to 24 s each on 4 vCPUs (AMD EPYC, Intel Xeon).", "PBE0-D3(BJ) relaxations and vibrations, in the DFT code, 3 runs (1 to 14 atoms): 3 to 58 s each on 4 vCPUs (AMD EPYC).", "single points in four functionals, with PBE0's charges and bond orders, in the DFT code, 3 runs (1 to 14 atoms): 4 to 64 s each on 4 vCPUs (AMD EPYC).", "PBE0 single points without and with spin–orbit coupling, in the DFT code, 3 runs (1 to 14 atoms): 4 to 105 s each on 4 vCPUs (AMD EPYC).", "single points in four functionals in plane waves, in the DFT code, 3 runs (1 to 14 atoms): 71 to 119 s each on 8 vCPUs (AMD EPYC).", "search for a saddle point, with the learned potential OrbMol-v2 (43 atoms): 1,633 s on 16 vCPUs (AMD EPYC).", "PBE0-D3(BJ) saddle search and vibrations, in the DFT code (43 atoms): 2,255 s on 32 vCPUs (AMD EPYC)."]}